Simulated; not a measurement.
{"formula": "Ag2FeF6", "space_group": "P4_2/mnm", "property": "magnetocrystalline anisotropy and orbital moments", "method": {"name": "r²SCAN with spin–orbit coupling, by second variation with a local stand-in for r²SCAN's exchange–correlation kernel in the spins' response", "program": "dft", "known_error": "On 20 ferromagnetic metals in our tests, given their measured structures and orders, it had the measured easy direction for 15 and the anisotropy constant within a factor of two for 10, but another order can reverse its sign."}, "notes": ["The finest k-mesh has 1,152 points, with 143 empty bands and a smearing of 0.1 eV.", "An element's sites are numbered as they come in the structure.", "The remaining notes are on the crystal's structure and ground state.", "r²SCAN+U can choose the wrong magnetic order, or give one to a crystal that really has none."], "caution": "The crystal's structure or ground state is in some doubt; see the notes after the results.", "structure": {"cell": {"a": 4.964, "c": 10.324}, "sites": [["Ag", "4e", 0, 0, 0.3366], ["Fe", "2a", 0, 0, 0], ["F", "4f", 0.2706, 0.2706, 0], ["F", "8j", 0.3125, 0.3125, 0.3593]], "relaxed_in": "r²SCAN+U (U = 2.5 eV on Fe)", "starting_structure": "a calculated one from the Open Quantum Materials Database"}, "values": {"anisotropy_constant_MJ_per_m3": null}, "ground_state": {"method": "r²SCAN+U", "program": "dft", "energy_above_hull_meV_per_atom": 24, "magnetic_order": "ferrimagnetic"}, "notes_on_the_results": {"notes": ["None of the figures below is given as a value, since it is an oxide or a halide that comes out as a metal, which is often false and then spoils the anisotropy.", "Spin–orbit coupling is added to the collinear state by second variation. In r²SCAN the spin moments within atomic spheres are Ag −0.26, Fe 3.87, F1 0.07, F2 0.04 μB. This calculation leaves out the U, so its moments and gap differ from the ground state's. The net spin moment gives μ₀M = 0.37 T. The magnetic atoms are taken to be those of Ag and Fe.", "The spins come out lying in the plane at right angles to c. Along c they cost 0.0393 meV per magnetic atom more, so K = −0.149 MJ/m³, to within about 0.009 from the k-points and their smearing.", "Orbital moments within atomic spheres, in second variation, with the spins along c and then along a, and positive where parallel to the atom's spin: Ag 0.090 and 0.062; Fe 0.006 and 0.006; F1 0.002 and 0.001; F2 0.004 and 0.003 μB.", "In the calculated order, spins are parallel out to 3.37 Å, and opposed in all of the Ag–Fe pairs at 3.48 Å and in all at 3.89 Å. The real crystal's pattern can be another.", "The remaining notes are on the crystal's structure and ground state.", "The crystal comes out as a metal with its U, which suits insulators: a U favours moments, and an order of charges or orbitals that would open a gap can be missed."]}, "run_times": {"this_property": ["r²SCAN single point with force-theorem magnetic anisotropy, 2 runs (18 atoms, 144 k-points, spin-polarised): 52 s and 1.8 min (1,152-point k-mesh for the non-self-consistent bands) on 16 vCPUs (AMD EPYC).", "pymatgen, Ewald sums of magnetic dipoles: 1 s on 4 vCPUs (AMD EPYC).", "Together these used 42 vCPU-minutes."]}}